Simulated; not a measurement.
{"formula": "CuZn2InSe4", "space_group": "I-42m", "property": "point defect", "of": {"defect": "Li on Zn's site"}, "method": {"name": "r²SCAN supercell at one k-point, searched from several starting structures in PBEsol, corrected for its size, and set against HSE06's band edges", "program": "VASP 6.6.1, with our DFT code for the band edges and the permittivity, and pydefect 0.10.1 for the correction", "known_error": "Twenty-four acceptors' levels were 0.26 eV from measured ones on average, and mostly too deep; formation energies were 0.5 eV off for Schottky and Frenkel pairs, nearly all in halides, and a like calculation of neutral oxygen vacancies was 0.8 eV off."}, "notes": ["Charges from +1 to −1 were calculated, in a supercell of 48 atoms whose images lie 10.7 Å apart. There, at one mean-value k-point, away from Γ, VASP relaxed six defect structures with PBEsol, and then, with r²SCAN, the best at each charge that the defect held. A relaxation stops, often at its first step in the second functional, once it is predicted to gain under 4 meV more in the first or 8 meV in the second, and that gain is counted. One that runs out of steps may have up to 50 meV left. The size correction (after Kumagai and Oba) uses a static permittivity of 11.0 to 11.2 by axis.", "Only the nearest neighbours are listed, so longer bonds may be left out.", "The remaining notes are on the crystal's structure and ground state.", "r²SCAN puts Cu's and Ag's filled d levels too high, so such a compound's gap is typically 0.6 to 1.1 eV too narrow, and can close."], "structure": {"cell": {"a": 5.735, "c": 11.497}, "sites": [["Cu", "2a", 0, 0, 0], ["Zn", "4d", 0, 0.5, 0.25], ["In", "2b", 0, 0, 0.5], ["Se", "8i", 0.2356, 0.2356, 0.1284]], "relaxed_in": "r²SCAN", "starting_structure": "a calculated one from the Materials Project"}, "values": {"host_band_gap_eV": 1.43, "stable_charges": [0, -1], "transition_levels": [{"charges": "0/-1", "above_valence_band_eV": 0.06, "below_conduction_band_eV": 1.37, "kind": "shallow acceptor"}], "formation_energy_with_fermi_level_at_valence_band_top_eV": {"0": 0.85, "-1": 0.91}, "formation_energy_with_fermi_level_in_mid_gap_eV": 0.2, "growth_for_these_energies": {"favours_the_defect": "most", "chemical_potentials_from_elements_at_0_K_eV": {"Li": -2.42, "Zn": -1.7}, "in_equilibrium_with": ["the phases into which the crystal would decompose, in its place", "solid ZnSe from the Materials Project", "solid Cu₂InSe₃ from OQMD", "solid LiInSe₂ from the Materials Project"]}}, "ground_state": {"method": "r²SCAN", "program": "our DFT code", "energy_above_hull_meV_per_atom": 5, "magnetic_order": "none"}, "notes_on_the_results": {"notes": ["Aligned by the mean electrostatic potential, HSE06's valence-band top lies 0.54 eV below r²SCAN's, and its conduction-band bottom 0.18 eV above r²SCAN's, whose gap is 0.71 eV with the supercell's settings. Unless it is said below, a deep level stays put while those edges move, so its depth changes by that edge's shift.", "The level (0/−1) is shallow: no deeper state of its hole was found by a search that began in PBEsol, and a hydrogen-like model with a calculated band mass of 0.58 free-electron masses binds it by roughly 0.064 eV.", "At a charge of −1, it has 4 Se at 2.50 Å, where Zn had 4 Se at 2.47 Å.", "These energies put the crystal 5 meV per atom above its competing phases of other formulas, which is within the functional's error, so it is taken as level with them, which narrows the chemical potentials' range or fixes them.", "With the Fermi level less than 0.52 eV below the conduction-band bottom its energy is below zero, so it would form until it had pushed the Fermi level back."]}, "run_times": {"this_property": ["Our DFT code, r²SCAN single point (8 atoms, 75 k-points): 10 s on 4 vCPUs (AMD EPYC).", "Our DFT code, HSE06 single point (8 atoms, 75 k-points): 33 s on 16 vCPUs (AMD EPYC).", "Our DFT code, r²SCAN single point with band energies (8 atoms, 5×5×5 k-mesh, bands at 4 k-points): 12 s on 4 vCPUs (AMD EPYC).", "Our DFT code, r²SCAN DFPT Γ-point phonons, permittivity and Born charges with their ground state (8 atoms, 200 k-points, further k-points of its own for the field's response): 70 s on 16 vCPUs (AMD EPYC).", "pydefect, finite-size charge corrections, 5 runs: 2 to 3 s each on 4 vCPUs (AMD EPYC), summing to 11 s.", "Its runs, timed or not, include those on the perfect crystal, and any on an element, but not those behind its hull of competing phases."]}}